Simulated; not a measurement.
{"formula": "Al3AsSe3", "space_group": "Cm", "property": "lattice thermal conductivity", "of": {"temperature_K": 300}, "method": {"name": "the phonons' Boltzmann equation with three-phonon, four-phonon and isotope scattering, and wave-like tunnelling between branches, on forces from r²SCAN+rVV10", "program": "The DFT code, phono3py 4.13 and FourPhonon 1.3, with our own scripts for the force constants", "known_error": "In our test of r²SCAN near 300 K on 44 crystals that are bonded in three dimensions, it lay typically 13% above single crystals' measured values and 50% above polycrystals', and one in ten was off by a factor of 2."}, "notes": ["The conductivity is a mean over directions, for the perfect lattice as it is at 0 K, whether or not that survives to this temperature.", "The force constants were fitted to the forces in 206 randomly displaced supercells, with Born charges found by perturbation theory with r²SCAN.", "The strongest bonds set the cubic forces' share, which says little of a loosely held atom.", "The carriers' medians are weighted by the heat that each mode carries, and that of the free path needn't be the product of the other two. These medians follow whichever modes still carry the heat, so more scattering can raise them.", "The carriers' speed along a direction is only its part that way, and the figures that name no direction are of the mean.", "Branches are counted from the lowest at each wavevector.", "The phonons' mesh has 1,530 wavevectors, and a listed mode's share of the heat is that of all its equivalent wavevectors together. The modes nearest Γ also stand for the longer waves that the mesh misses, so their shares, and those of the lowest frequencies, depend on the mesh.", "The grains' walls are taken to scatter every phonon. The values by axis within one grain include tunnelling.", "The crystal is taken as perfectly ordered, and any mixing of its elements on one kind of site, as in a solid solution, would usually lower the conductivity, and greatly if their masses differ widely.", "An element's sites are numbered in the order in which the structure lists them.", "Wavevectors q are in the reciprocal axes of the conventional cell.", "The remaining notes are on the crystal's structure and ground state.", "The gap in r²SCAN+rVV10 is typically 20 to 30% too narrow, by our tests."], "structure": {"cell": {"a": 12.987, "b": 3.879, "c": 6.803, "beta": 99.13}, "sites": [["Al", "2a", 0, 0, 0], ["Al", "2a", 0.2304, 0, 0.7678], ["Al", "2a", 0.4935, 0, 0.5046], ["As", "2a", 0.4221, 0, 0.8142], ["Se", "2a", 0.1805, 0, 0.0788], ["Se", "2a", 0.6808, 0, 0.5493], ["Se", "2a", 0.9248, 0, 0.3109]], "relaxed_in": "r²SCAN+rVV10", "starting_structure": "a calculated one, made by putting other elements into a structure from the Materials Project or the Crystallography Open Database and relaxing it with the learned potential PET-OMat"}, "values": {"conductivity_W_per_m_K": 11, "conductivity_by_axis_W_per_m_K": {"a": 8.8, "b": 17, "c": 8.3}, "principal_conductivities_W_per_m_K": [7.5, 9.3, 17], "isotopically_pure_conductivity_W_per_m_K": 12, "conductivity_in_100_nm_grains_W_per_m_K": 6.3, "conductivity_by_axis_within_one_100_nm_grain_W_per_m_K": {"a": 4.3, "b": 10, "c": 4.3}, "frequency_below_which_heat_is_carried_in_100_nm_grains_cm-1": {"50%": 73, "90%": 128}, "percent_of_heat_by_the_lowest_three_branches_in_100_nm_grains": 53, "lattice_thermal_diffusivity_mm2_per_s": 7.3, "isochoric_heat_capacity_MJ_per_m3_K": 1.53, "heat_carriers": {"median_free_path_nm": 65, "median_speed_km_per_s": 2.2, "median_lifetime_ps": 29, "percent_of_heat_capacity_that_carries_half_the_heat": 2.3}, "heat_carriers_along_the_best_direction": {"median_speed_km_per_s": 1.7, "median_lifetime_ps": 21, "percent_of_heat_capacity_that_carries_half_the_heat": 2.8}, "heat_carriers_along_the_worst_direction": {"median_speed_km_per_s": 1.6, "median_lifetime_ps": 40, "percent_of_heat_capacity_that_carries_half_the_heat": 0.62}, "frequency_below_which_heat_is_carried_cm-1": {"50%": 53, "90%": 116}, "percent_of_heat_by_frequency_cm-1": {"0 to 20": 8, "20 to 40": 27, "40 to 60": 21, "60 to 80": 16, "80 to 100": 10, "100 to 120": 9, "120 to 140": 4, "over 140": 4}, "percent_of_heat_by_branch": {"1": 26, "2": 24, "3": 18, "4": 7, "5": 5, "6": 5, "7 to 21": 15}, "modes_that_carry_the_most_heat": [{"branch": 3, "at": "q = (0, 1/17, 0)", "equivalent_wavevectors": 2, "frequency_cm-1": 26, "speed_km_per_s": 5.0, "lifetime_ps": 120, "percent_of_heat": 1.5}, {"branch": 3, "at": "q = (1/5, 1/17, 0)", "equivalent_wavevectors": 4, "frequency_cm-1": 32, "speed_km_per_s": 4.3, "lifetime_ps": 77, "percent_of_heat": 1.3}, {"branch": 3, "at": "q = (1/5, 0, 0)", "equivalent_wavevectors": 2, "frequency_cm-1": 26, "speed_km_per_s": 4.9, "lifetime_ps": 96, "percent_of_heat": 1.2}, {"branch": 1, "at": "q = (1/5, 1/17, 0)", "equivalent_wavevectors": 4, "frequency_cm-1": 17, "speed_km_per_s": 2.8, "lifetime_ps": 180, "percent_of_heat": 1.2}, {"branch": 2, "at": "q = (1/5, 1/17, 0)", "equivalent_wavevectors": 4, "frequency_cm-1": 24, "speed_km_per_s": 3.3, "lifetime_ps": 120, "percent_of_heat": 1.1}, {"branch": 3, "at": "q = (0, 0, 1/9)", "equivalent_wavevectors": 2, "frequency_cm-1": 26, "speed_km_per_s": 4.6, "lifetime_ps": 86, "percent_of_heat": 1.1}, {"branch": 2, "at": "q = (0, 1/17, 0)", "equivalent_wavevectors": 2, "frequency_cm-1": 16, "speed_km_per_s": 3.1, "lifetime_ps": 200, "percent_of_heat": 1.0}, {"branch": 1, "at": "q = (0, 0, 1/9)", "equivalent_wavevectors": 2, "frequency_cm-1": 13, "speed_km_per_s": 2.4, "lifetime_ps": 300, "percent_of_heat": 1.0}], "heat_capacity_weighted_anharmonic_linewidth_percent_of_frequency": 0.69, "cubic_forces_at_classical_thermal_displacements_percent_of_harmonic": 17, "four_phonon_percent_of_heat_carrying_phonons_scattering": 13, "tunnelling_percent_of_conductivity": 0}, "ground_state": {"method": "r²SCAN+rVV10", "program": "dft", "energy_above_hull_meV_per_atom": 13, "magnetic_order": "none"}, "notes_on_the_results": {"notes": ["The direction of the lowest principal value lies 32° from the normal to a and b.", "The conductivity would be 18% higher without four-phonon scattering, and 4% lower in the relaxation-time approximation.", "Our own correction for the longest sound waves, which phono3py's mesh samples poorly, gives 9% of the conductivity.", "By the fitted force constants, the lowest optical mode at Γ is 53 cm⁻¹, moving the atoms mostly along b, with 82% of its kinetic energy on Se (71% on Se1 and 11% on Se3) and 11% on As; and the lowest mode of the waves that double the cell, at the zone-boundary point q = (1, 0, 0), is 44 cm⁻¹, moving the atoms mostly along b, with 86% of its kinetic energy on Se (70% on Se1). A mode can be low because its atoms are heavy, so these shares needn't show which atom is held most loosely.", "A separate calculation of its harmonic spectrum, by frozen waves, found no imaginary mode at its own wavevectors."]}, "run_times": {"this_property": ["Drawing of randomly displaced supercells: 1 s on 4 vCPUs (AMD EPYC).", "r²SCAN+rVV10 single point, 170 runs: from 5 s (21 atoms, 18 k-points) to 25 s (35 atoms, 3×3×3 k-mesh) on 16 vCPUs, summing to 30 min.", "r²SCAN+rVV10 single point, 40 runs: from 12 s (21 atoms, 12 k-points) to 21 s (28 atoms, 2×2×2 k-mesh) on 4 vCPUs (AMD EPYC), summing to 10 min.", "r²SCAN DFPT permittivity and Born charges with their ground state (7 atoms, 96 k-points, 432-point k-mesh for the density and further k-points of its own for the field's response): 39 s on 16 vCPUs (AMD EPYC).", "phono3py and FourPhonon, phonon Boltzmann transport with three-phonon scattering and randomly sampled four-phonon processes, after a fit of force constants to given forces (7 atoms, 1,530 three-phonon q-points): 7.6 min on 16 vCPUs (AMD EPYC).", "Together these used 11 vCPU-hours."]}}